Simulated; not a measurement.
{"material": "amorphous SiO₂/largely crystalline HfO₂ with an oxide layer of 75% Li and 25% Ca", "family": "dipole layers between amorphous silica and largely crystalline hafnia", "design": {"dopant": "Li", "codopant": "Ca", "share": 25}, "added_cations_1e14_per_cm2": {"Ca": 1.81, "Li": 5.44}, "method": "Learned potentials made this structure. NEP89 quenched the two films, and PET-MAD relaxed them, and then, with every mass set to 25 u, melted the middle of the stack at 5000 K, held it at 3200 K for 4.5 ps, cooled it to 1400 K in 9 ps and then to 100 K, and relaxed it. r²SCAN at 500 eV (PAW, Γ point, dipole correction) then relaxed it for up to 12 steps, towards 0.12 eV/Å. Atoms tagged 0 stayed where the potentials put them, and those tagged 2 moved as one body. The undoped stacks' and crystalline oxides' values were calculated beforehand in the DFT code, with the same PAW files. A threshold shift is the vacuum step of a blank, which is the same stack with a layer of HfO₂, less this stack's.", "check_against_measurements": "This method missed its check: for six elements, differences between mean shifts were 0.32 V off, where 0.25 was allowed and predicting no change gives 0.44. That supports a large change's direction, and not its size. The other quantities are unchecked. No measured shift was compared for Ca. No measured shift was compared for Li.", "limits": "There is no silicon channel, gate metal or fixed charge, and the layer was put at the interface by hand. The potentials have no explicit long-range electrostatics. PET-MAD's energies favour large dipoles more than r²SCAN's do, so it probably exaggerates differences between layers. The slab's free faces can set its gap. The melt's height is fixed by an assumed volume for each oxide, which the added thickness mostly repeats.", "note": "This is one small glass. Its step scatters from glass to glass by 0.6 to 1.2 V, depending on the layer, so only the mean of many is a prediction. A state's shares are as the DFT code divides it among the atoms, and another division would give other shares.", "zero_of_the_shifts": "The blank only adds HfO₂ to HfO₂, which should shift nothing, yet its vacuum step lies 0.26 ± 0.05 V from that of the stack with no layer, for an unknown cause. So the zero of these shifts is unsure by about that much, and those from the blank were mostly more negative than the measured ones.", "threshold_shift_of_all_cells_V": {"mean": -0.872, "standard_error": 0.086, "cells": 127, "mean_from_the_stack_with_no_layer": -0.613}, "r2SCAN": {"vacuum_step_hafnia_less_silica_eV": -1.785, "slab_gap_eV": 4.015, "highest_filled_state_shares": {"Si": 0.04, "O": 0.94, "Hf": 0.0, "Li": 0.02, "Ca": 0.0}, "lowest_empty_state_shares": {"Si": 0.0, "O": 0.4, "Hf": 0.59, "Li": 0.0, "Ca": 0.0}, "threshold_shift_V": 0.007, "largest_force_left_eV_per_angstrom": 0.103, "dopants": {"Ca": {"effective_coordination_number": 4.4, "oxygen_bond_angstrom": 2.277, "share_of_its_oxygens_on_Si": 0.88, "share_of_its_oxygens_on_Hf": 0.38}, "Li": {"effective_coordination_number": 2.59, "oxygen_bond_angstrom": 1.929, "share_of_its_oxygens_on_Si": 0.55, "share_of_its_oxygens_on_Hf": 0.45}}, "Si_O_Si_bridges": 43, "oxygens_on_one_Si": 10, "O_O_bonds": 0}, "structure_from_the_learned_potentials": {"cell_angstrom": [10.5, 10.5, 28.0], "elements": "Si O O Si O O O O O O O O O O Si O O O O Si O Si O Si O O O Si O O Si O Si Si O O O O O Si O O Si Si Si Si Si O O O O O O Si Si O O O Si Si Si Si O O O O O O Si Si O O O O O Hf O O Hf Hf O O O Hf Hf O Hf O Hf O O Hf O O O O O O O O O O Hf Hf O Hf O Hf Hf Hf O O Hf O O O O O O O O Hf O O O O O O Hf O O Hf O Hf Hf O Hf O Hf Hf Hf O O O Li O O O O Ca Li Li Li Li Ca O Li", "tags": "0110000011001011011111110101001001100110111010111110011011000011000001101222211212122212221112222212212111211111211122111211212112221111222121221111111111111", "positions_angstrom": [[5.218, 5.362, 8.108], [2.167, 6.304, 11.027], [8.907, 3.061, 9.666], [4.324, 3.213, 6.219], [1.137, 1.319, 6.035], [6.629, 0.207, 6.238], [0.399, 10.289, 8.189], [4.559, 6.758, 7.549], [3.017, 1.041, 9.445], [1.266, 4.033, 12.113], [2.836, 3.386, 5.578], [2.194, 7.564, 6.765], [1.133, 8.478, 9.899], [7.838, 1.337, 8.355], [2.257, 2.488, 9.403], [7.937, 5.461, 9.817], [4.456, 1.588, 6.348], [9.141, 9.028, 10.056], [8.94, 2.129, 16.826], [10.124, 1.137, 13.028], [5.357, 5.574, 9.697], [4.016, 10.236, 9.408], [4.744, 10.136, 10.855], [8.933, 2.58, 15.206], [0.028, 6.51, 5.617], [9.818, 10.262, 12.249], [10.154, 7.907, 7.77], [1.482, 7.763, 11.331], [5.563, 3.87, 5.343], [4.366, 4.037, 7.642], [0.147, 3.337, 11.09], [4.326, 9.26, 6.397], [7.028, 4.199, 6.045], [9.185, 4.673, 9.187], [10.449, 7.667, 11.984], [3.38, 8.829, 8.761], [7.637, 2.713, 6.253], [7.104, 1.056, 10.896], [7.08, 8.676, 15.0], [1.472, 2.885, 6.314], [3.674, 4.804, 12.601], [7.978, 8.331, 12.443], [6.676, 8.62, 13.389], [0.607, 7.782, 6.447], [2.6, 4.786, 11.436], [0.201, 0.11, 6.568], [9.32, 8.808, 11.692], [6.479, 4.866, 12.019], [1.172, 1.129, 13.524], [9.081, 1.272, 14.285], [6.227, 10.186, 13.062], [1.792, 2.91, 7.905], [9.182, 0.542, 6.257], [6.58, 4.773, 10.46], [7.528, 2.106, 9.724], [9.522, 5.233, 7.666], [6.409, 3.273, 9.779], [0.924, 2.17, 10.275], [10.381, 8.952, 9.002], [7.81, 1.194, 6.753], [5.103, 0.162, 6.79], [3.623, 8.076, 7.336], [2.933, 3.788, 10.145], [9.743, 2.498, 12.163], [5.194, 0.178, 8.397], [0.514, 9.245, 5.733], [6.644, 5.122, 7.34], [0.252, 3.848, 5.841], [9.777, 5.136, 6.079], [5.739, 0.615, 11.781], [10.467, 4.72, 10.181], [8.309, 4.967, 5.357], [7.51, 3.354, 15.158], [5.428, 8.515, 20.832], [5.429, 5.796, 20.648], [1.931, 7.05, 22.229], [1.93, 5.797, 20.648], [5.517, 2.064, 16.944], [8.903, 6.073, 18.529], [5.426, 1.795, 22.221], [7.255, 9.878, 18.914], [3.676, 0.502, 22.586], [7.016, 7.133, 18.192], [7.177, 9.633, 21.118], [0.178, 4.388, 21.135], [1.925, 3.27, 20.839], [3.426, 8.861, 16.992], [7.174, 2.942, 22.655], [8.925, 1.795, 22.223], [8.928, 3.273, 20.842], [2.386, 8.704, 12.232], [3.714, 3.319, 17.077], [7.223, 1.922, 18.746], [7.177, 8.197, 22.651], [1.921, 0.547, 20.634], [8.932, 5.801, 20.654], [8.924, 0.548, 20.634], [1.93, 8.517, 20.831], [0.162, 7.188, 18.854], [0.176, 2.942, 22.657], [5.426, 0.544, 20.633], [3.921, 7.153, 18.128], [3.678, 4.385, 21.128], [1.919, 0.876, 18.518], [9.029, 9.933, 16.993], [5.405, 5.902, 18.578], [3.679, 8.199, 22.65], [1.991, 6.068, 18.456], [7.092, 3.374, 17.287], [0.256, 3.458, 17.326], [5.485, 9.685, 17.039], [3.649, 4.707, 18.975], [5.429, 7.049, 22.23], [9.11, 7.37, 16.797], [1.792, 7.52, 16.929], [4.933, 1.819, 12.392], [7.174, 0.5, 22.59], [3.681, 5.754, 22.602], [0.148, 9.913, 19.024], [3.582, 9.41, 15.135], [8.904, 4.689, 17.113], [3.679, 9.633, 21.114], [7.187, 4.671, 19.012], [5.47, 4.656, 17.02], [7.179, 5.754, 22.608], [1.91, 4.717, 16.989], [8.929, 8.52, 20.84], [0.134, 1.964, 18.752], [8.921, 0.781, 18.545], [5.428, 3.269, 20.836], [0.186, 5.754, 22.611], [1.924, 1.795, 22.222], [0.208, 4.703, 18.97], [5.445, 0.701, 18.479], [7.377, 8.751, 16.971], [3.699, 1.889, 18.65], [0.18, 9.635, 21.116], [0.173, 0.5, 22.591], [8.931, 7.052, 22.236], [0.156, 8.619, 17.444], [7.178, 4.387, 21.133], [3.583, 9.898, 18.862], [3.676, 2.943, 22.651], [0.183, 8.198, 22.65], [2.068, 0.133, 15.043], [3.797, 3.227, 15.169], [1.688, 10.049, 16.959], [1.863, 2.214, 16.9], [10.281, 3.516, 15.196], [5.422, 3.587, 13.568], [3.741, 8.411, 13.462], [5.275, 10.25, 15.013], [2.198, 0.032, 12.216], [5.058, 6.165, 12.252], [1.891, 3.299, 14.157], [5.445, 7.661, 13.18], [9.024, 5.72, 15.535]]}, "structure_after_r2SCAN": {"cell_angstrom": [10.5, 10.5, 28.0], "elements": "Si O O Si O O O O O O O O O O Si O O O O Si O Si O Si O O O Si O O Si O Si Si O O O O O Si O O Si Si Si Si Si O O O O O O Si Si O O O Si Si Si Si O O O O O O Si Si O O O O O Hf O O Hf Hf O O O Hf Hf O Hf O Hf O O Hf O O O O O O O O O O Hf Hf O Hf O Hf Hf Hf O O Hf O O O O O O O O Hf O O O O O O Hf O O Hf O Hf Hf O Hf O Hf Hf Hf O O O Li O O O O Ca Li Li Li Li Ca O Li", "tags": "0110000011001011011111110101001001100110111010111110011011000011000001101222211212122212221112222212212111211111211122111211212112221111222121221111111111111", "positions_angstrom": [[5.218, 5.362, 8.108], [2.157, 6.322, 11.009], [8.917, 3.074, 9.65], [4.324, 3.213, 6.219], [1.137, 1.319, 6.035], [6.629, 0.207, 6.238], [0.399, 10.289, 8.189], [4.559, 6.758, 7.549], [3.012, 1.03, 9.465], [1.261, 4.038, 12.066], [2.836, 3.386, 5.578], [2.194, 7.564, 6.765], [1.133, 8.476, 9.881], [7.838, 1.337, 8.355], [2.254, 2.479, 9.392], [7.948, 5.482, 9.795], [4.456, 1.588, 6.348], [9.132, 9.021, 10.036], [8.978, 2.335, 16.669], [10.121, 1.151, 12.946], [5.36, 5.583, 9.695], [4.017, 10.23, 9.398], [4.748, 10.126, 10.84], [8.966, 2.714, 15.036], [0.028, 6.51, 5.617], [9.759, 10.261, 12.223], [10.154, 7.907, 7.77], [1.483, 7.782, 11.314], [5.563, 3.87, 5.343], [4.366, 4.037, 7.642], [0.137, 3.349, 11.045], [4.326, 9.26, 6.397], [7.028, 4.199, 6.045], [9.188, 4.684, 9.173], [10.458, 7.683, 11.978], [3.38, 8.829, 8.761], [7.637, 2.713, 6.253], [7.095, 1.077, 10.878], [7.067, 8.642, 14.889], [1.472, 2.885, 6.314], [3.686, 4.805, 12.526], [7.971, 8.273, 12.373], [6.661, 8.586, 13.292], [0.607, 7.782, 6.447], [2.589, 4.795, 11.388], [0.201, 0.11, 6.568], [9.309, 8.798, 11.662], [6.516, 4.908, 11.989], [1.185, 1.14, 13.377], [9.122, 1.327, 14.234], [6.263, 10.166, 12.992], [1.792, 2.91, 7.905], [9.182, 0.542, 6.257], [6.601, 4.793, 10.434], [7.533, 2.123, 9.709], [9.522, 5.233, 7.666], [6.422, 3.294, 9.759], [0.918, 2.165, 10.257], [10.381, 8.952, 9.002], [7.81, 1.194, 6.753], [5.103, 0.162, 6.79], [3.623, 8.076, 7.336], [2.926, 3.791, 10.11], [9.712, 2.511, 12.099], [5.194, 0.178, 8.397], [0.514, 9.245, 5.733], [6.644, 5.122, 7.34], [0.252, 3.848, 5.841], [9.777, 5.136, 6.079], [5.739, 0.614, 11.746], [10.475, 4.738, 10.151], [8.309, 4.967, 5.357], [7.535, 3.462, 14.969], [5.465, 8.759, 20.621], [5.466, 6.04, 20.437], [1.968, 7.295, 22.018], [1.967, 6.041, 20.437], [5.555, 2.287, 16.771], [8.956, 6.281, 18.312], [5.463, 2.039, 22.01], [7.282, 10.103, 18.728], [3.713, 0.746, 22.375], [7.062, 7.352, 18.036], [7.214, 9.877, 20.907], [0.215, 4.632, 20.924], [1.962, 3.514, 20.628], [3.477, 9.061, 16.795], [7.212, 3.187, 22.444], [8.962, 2.039, 22.012], [8.965, 3.518, 20.631], [2.378, 8.76, 12.181], [3.758, 3.538, 16.913], [7.265, 2.144, 18.559], [7.214, 8.441, 22.44], [1.958, 0.791, 20.423], [8.969, 6.046, 20.443], [8.962, 0.792, 20.424], [1.967, 8.762, 20.62], [0.209, 7.417, 18.661], [0.213, 3.186, 22.446], [5.463, 0.789, 20.422], [3.98, 7.354, 17.882], [3.715, 4.629, 20.917], [1.947, 1.088, 18.298], [9.048, 10.133, 16.808], [5.454, 6.116, 18.367], [3.716, 8.443, 22.439], [2.029, 6.288, 18.234], [7.128, 3.581, 17.094], [0.287, 3.666, 17.13], [5.534, 9.924, 16.826], [3.693, 4.938, 18.775], [5.466, 7.293, 22.019], [9.16, 7.573, 16.619], [1.832, 7.731, 16.733], [4.913, 1.777, 12.409], [7.212, 0.745, 22.379], [3.718, 5.998, 22.392], [0.204, 10.144, 18.81], [3.641, 9.518, 14.926], [8.941, 4.908, 16.882], [3.716, 9.878, 20.903], [7.237, 4.889, 18.804], [5.52, 4.873, 16.816], [7.216, 5.998, 22.397], [1.934, 4.934, 16.787], [8.966, 8.764, 20.629], [0.17, 2.19, 18.56], [8.957, 0.995, 18.343], [5.465, 3.514, 20.625], [0.223, 5.999, 22.4], [1.962, 2.039, 22.011], [0.232, 4.933, 18.758], [5.485, 0.92, 18.275], [7.408, 8.942, 16.811], [3.725, 2.101, 18.456], [0.217, 9.88, 20.905], [0.21, 0.745, 22.38], [8.968, 7.296, 22.025], [0.199, 8.831, 17.24], [7.215, 4.632, 20.922], [3.626, 10.114, 18.661], [3.713, 3.187, 22.44], [0.22, 8.442, 22.439], [2.056, 0.099, 14.781], [3.845, 3.39, 15.031], [1.742, 10.26, 16.732], [1.892, 2.434, 16.703], [10.308, 3.647, 14.996], [5.461, 3.612, 13.479], [3.766, 8.446, 13.335], [5.304, 10.394, 14.797], [2.266, 0.107, 12.039], [5.039, 6.159, 12.124], [1.942, 3.293, 14.065], [5.426, 7.645, 13.056], [9.093, 5.973, 15.325]]}, "run_times": ["melt and quench of 2 cells with the learned potential PET-MAD, 64 runs (157 atoms): 1,968 to 5,883 s each on 4 vCPUs (AMD EPYC, Intel Xeon).", "r²SCAN relaxation, 127 runs (157 atoms): 94 to 970 s each on 16 vCPUs (AMD EPYC, Intel Xeon).", "HSE06 single point, 4 runs (157 atoms): 369 to 795 s each on 16 vCPUs (AMD EPYC, Intel Xeon)."]}